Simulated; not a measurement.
{"formula": "Ba2OClF", "space_group": "P3m1", "property": "relaxed structure and formation energy", "method": {"name": "r²SCAN+rVV10", "program": "dft"}, "notes": ["A learned potential took the relaxation's first steps, and DFT finished it. No distortion of lower symmetry was looked for, except any that an order of spins or orbitals brings, so the crystal may be unstable against one.", "The hull is built from a list of measured and predicted phases of these elements, in the same method. Most of those were relaxed by a learned potential and then loosely by DFT, which in a few left the potential's cell as it was.", "A label such as Ba1 counts that element's sites, in the structure's order.", "The formation energy is relative to bcc Ba, O₂ molecules, Cl₂ molecules and F₂ molecules.", "Our list of phases has no other structure of this formula, so none was compared.", "The gap in r²SCAN+rVV10 is typically 20 to 30% too narrow, by our tests."], "values": {"formation_energy_eV_per_atom": -3.337, "energy_above_hull_meV_per_atom": 20, "cohesive_energy_eV_per_atom": 5.24, "band_gap_eV": 3.69, "gap_is_direct": false, "least_direct_gap_eV": 3.97, "density_g_per_cm3": 4.65, "volume_Å3_per_atom": 24.65, "magnetic_order": "none", "dimensions_of_bonding": 3, "is_polar": true, "nearest_neighbours_Å": {"Ba–O": 2.44, "Ba–F": 2.56, "Ba–Cl": 3.25}, "neighbours": {"Ba1": "1 O at 2.44 Å, 3 F at 2.56 Å and 3 Cl at 3.25 Å", "Ba2": "3 O at 2.63 Å, 1 F at 2.71 Å and 3 Cl at 3.38 Å", "O": "4 Ba (1 at 2.44 and 3 at 2.63 Å)", "Cl": "6 Ba (3 at 3.25 and 3 at 3.38 Å)", "F": "4 Ba (3 at 2.56 and 1 at 2.71 Å)"}, "lowest_mixture_of_other_formulas": [{"formula": "BaClF", "space_group": "P4/nmm", "share_of_atoms": 0.6, "formation_energy_eV_per_atom": -3.708, "structure_is_from": "the Materials Project"}, {"formula": "BaO", "space_group": "Fm-3m", "share_of_atoms": 0.4, "formation_energy_eV_per_atom": -2.831, "structure_is_from": "the Materials Project"}], "energy_above_that_mixture_meV_per_atom": 20}, "structure": {"cell": {"a": 4.368, "c": 7.459}, "sites": [["Ba", "1a", 0, 0, 0], ["Ba", "1b", "1/3", "2/3", 0.4254], ["O", "1a", 0, 0, 0.3271], ["Cl", "1c", "2/3", "1/3", 0.7261], ["F", "1b", "1/3", "2/3", 0.062]], "relaxed_in": "r²SCAN+rVV10", "before_relaxation": {"source": "a calculated one from the Alexandria database", "space_group": "P3m1", "cell": {"a": 4.442, "c": 7.637}, "sites": [["Ba", "1a", 0, 0, 0], ["Ba", "1b", "1/3", "2/3", 0.4226], ["O", "1a", 0, 0, 0.3262], ["Cl", "1c", "2/3", "1/3", 0.7284], ["F", "1b", "1/3", "2/3", 0.0606]]}}, "notes_on_the_results": {"notes": ["Through its 1 O, 3 Cl and 3 F, Ba1 shares edges with 12 Ba, and corners with 3 Ba. Through its 3 O, 3 Cl and 1 F, Ba2 shares edges with 12 Ba, and corners with 3 Ba.", "The relaxed crystal is itself among the listed phases, one from Alexandria.", "No moments survive from a start with parallel spins.", "The band gap is indirect, from M to Γ. The least direct gap lies at Γ."], "on_the_method": {"known_error": "On compounds with a large volume per atom in our tests, it missed measured formation enthalpies by 0.06 eV per atom and volumes by 1.7% on average. Its competing phases and elements may have used any of our builds. Put on one zero, their energies agreed within 0.13 meV per atom in nine of ten, but about one magnetic run in fifty ended in another state."}}, "run_times": {"relaxation_and_ground_state": ["The learned potential PET-MAD, first guess at the structure, which DFT may not use (5 atoms): 17 s on 4 vCPUs (AMD EPYC).", "r²SCAN+rVV10 single point, 2 runs (5 atoms): 6 s (81 k-points, spin-polarised) and 7 s (375 k-points) on 4 vCPUs.", "r²SCAN+rVV10 relaxation (5 atoms, 81 k-points, 6 steps): 12 s on 4 vCPUs (Intel Xeon).", "r²SCAN+rVV10 single point with band energies, 2 runs (5 atoms, 81 k-points): 6 s (bands at 31 k-points) and 12 s (bands at 69 k-points) on 4 vCPUs.", "Together these used 4.0 vCPU-minutes."]}}